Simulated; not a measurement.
{"formula": "Fe2Co5", "space_group": "P-1", "property": "plasma frequency and Fermi velocity", "method": {"name": "r²SCAN", "program": "The DFT code and BoltzTraP2 26.3.1", "known_error": "In our tests on 28 metals, its plasma frequencies missed the measured ones by 13% in the median and were mostly too high, most of all in the magnets Fe and FeSn, at 1.7 and 2.6 times the measured."}, "notes": ["BoltzTraP2 interpolated the bands from 4681 irreducible k-points. The sums over the Fermi surface are at 300 K, without spin–orbit coupling. The plasma frequency is Drude's, unscreened. All electrons are taken to have one mean free path λ, which isn't calculated. Correlations that make electrons heavier are left out.", "These are the figures of the magnetic order that is given, and can change much with that order.", "The remaining notes are on the crystal's structure and ground state.", "r²SCAN puts the magnetic metals Cr, Fe and Co too low in energy beside many of their compounds, so one that has been made can seem unstable, most of all where that element is among its competing phases.", "r²SCAN can give a metal moments that are too large, or that the real one lacks, and can choose the wrong order."], "values": {"plasma_frequency_eV": 7.12, "rms_fermi_velocity_1e5_m_per_s": 5.34, "resistivity_times_mean_free_path_1e-16_ohm_m2": 7.09, "lowest_plasma_frequency_eV": 6.81, "highest_plasma_frequency_eV": 7.64, "resistivity_times_mean_free_path_along_best_axis_1e-16_ohm_m2": 5.97, "resistivity_times_mean_free_path_along_worst_axis_1e-16_ohm_m2": 8.15, "spin_polarisation_of_current_percent": 63}, "structure": {"cell": {"a": 2.444, "b": 6.14, "c": 6.139, "alpha": 118.18, "beta": 97.56, "gamma": 97.8}, "sites": [["Fe", "2i", 0.4226, 0.7171, 0.5715], ["Co", "1a", 0, 0, 0], ["Co", "2i", 0.1415, 0.573, 0.8568], ["Co", "2i", 0.291, 0.1447, 0.7157]], "relaxed_in": "r²SCAN", "starting_structure": "a calculated one from the Alexandria database"}, "ground_state": {"method": "r²SCAN", "program": "dft", "energy_above_hull_meV_per_atom": 48, "magnetic_order": "ferromagnetic"}, "notes_on_the_results": {"notes": ["The plasma frequency is 7.64 eV at 4° from a, 6.89 at 9° from the normal to the ac plane and 6.81 at 12° from c, with a root mean square of 7.12.", "The resistivity times λ is 5.97 × 10⁻¹⁶ Ω m² at 6° from a, 7.53 at 11° from [011] and 8.15 at 7° from [01−1], with a harmonic mean of 7.09.", "The mean plasma frequency is 6.44 eV for the majority spin and 3.05 eV for the minority spin, which add in squares. In these sums the two spins have 0.13 and 0.63 states per eV and atom, with root-mean-square velocities of 11.7 and 2.51 × 10⁵ m/s. With one relaxation time, the current's spin polarisation is 63%, in favour of the majority spin.", "The remaining notes are on the crystal's structure and ground state.", "Another structure of this formula, one from Alexandria in space group C2/m, lies 37 meV per atom below the crystal."]}, "run_times": {"this_property": ["r²SCAN single point with band energies, 18 runs (7 atoms, 1,280 k-points, spin-polarised): from 28 s (bands at 408 k-points) to 43 s (bands at 320 k-points) on 16 vCPUs (AMD EPYC), summing to 11 min.", "BoltzTraP2, band interpolation and Boltzmann transport, 2 runs (7 atoms, 15 bands): 28 s (562 irreducible k-points) and 32 s (1,634 irreducible k-points) on 4 vCPUs (Intel Xeon).", "BoltzTraP2, band interpolation and Boltzmann transport (7 atoms, 15 bands, 4,681 irreducible k-points): 69 s on 32 vCPUs (Intel Xeon).", "Together these used 3.5 vCPU-hours."]}}